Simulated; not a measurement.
{"formula": "Ca2Ni3Sn2", "space_group": "Pmma", "property": "Bader charges", "method": {"name": "r²SCAN, with Bader's analysis of the density", "program": "our DFT code", "known_error": "In our tests on over 100 crystals, our DFT code's and VASP's mean charges of an element differed by 0.01 e in the median, and by about 0.3 e at most, in perchlorates, where our DFT code's match a calculation with all the electrons."}, "notes": ["Sites are numbered by element in the order of the structure's list, and are given only where an element's atoms differ by 0.05 e or more.", "A Bader charge is not an oxidation state: in a salt it's usually smaller, and in an alloy it also counts how the atoms share the space.", "Our own script averages the atoms' charges, and gives any maximum of the density on a bond between two like atoms of a non-metal or metalloid to those atoms.", "Electrons between the atoms, as in an electride, count as an atom's unless the density has a maximum there.", "The values leave out spin–orbit coupling."], "values": {"mean_charges_e": {"Ca": 1.37, "Ni": -0.5, "Sn": -0.61}, "charges_of_unlike_sites_e": {"Ca1": 1.4, "Ca2": 1.34, "Ni1": -0.38, "Ni2": -0.57, "Sn1": -0.31, "Sn2": -0.92}, "mean_basin_volumes_Å3": {"Ca": 15.0, "Ni": 17.1, "Sn": 31.2}}, "structure": {"cell": {"a": 9.292, "b": 4.248, "c": 7.27}, "sites": [["Ca", "2a", 0, 0, 0], ["Ca", "2f", 0.25, 0.5, 0.3465], ["Ni", "2e", 0.25, 0, 0.6867], ["Ni", "4j", 0.0764, 0.5, 0.6533], ["Sn", "2c", 0, 0, 0.5], ["Sn", "2f", 0.25, 0.5, 0.9121]], "relaxed_in": "r²SCAN", "starting_structure": "a calculated one, made by putting other elements into a structure from the Materials Project or the Crystallography Open Database and relaxing it with the learned potential PET-OMat"}, "ground_state": {"method": "r²SCAN", "program": "our DFT code", "energy_above_hull_meV_per_atom": 30, "magnetic_order": "none"}, "run_times": {"this_property": ["Our DFT code, r²SCAN single point with Bader charges (14 atoms, 360 k-points): 26 s on 16 vCPUs (Intel Xeon)."]}}